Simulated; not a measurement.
{"property": "capture of carriers at a defect's level", "host": "β-Ga₂O₃", "formula": "Ga2O3", "space_group": "C2/m", "defect": "Al on a site of Ga next to Li on a site of Ga", "symbol": "Al_Ga–Li_Ga", "level": "(-1/-2)", "lies_on": "site 1 of Ga's 2 kinds (4 O at a mean 1.84 Å in the crystal) and site 2 of Ga's 2 kinds (6 O at a mean 2.00 Å in the crystal)", "method": "Every value is calculated by DFT, and not measured, in our plane-wave PAW DFT code. Each is under its method's name: the screened hybrid HSE06; DD-r²SCAN, which is r²SCAN with a share of 1/ε∞ = 0.265 of unscreened exact exchange; the middle-range hybrid HISS; or plain r²SCAN, whose gap is too narrow. The cell has 170 sites, on r²SCAN's lattice, with one mean-value k-point and smooth cutoffs centred on 510 eV (HSE06 and HISS) and 540 eV (DD-r²SCAN and r²SCAN). Each charge's start came from a search of many sites, shapes and spins in r²SCAN and HSE06, on an earlier build. HSE06 relaxed those starts. To find two states that a downhill path joins, one charge's structure is then given the other charge and relaxed. Each method relaxed both states at those spins, and followed each along the line through the minima, with closed shells kept unpolarised. Lower electronic states were searched for at both minima's structures, and not at the other points. The points take a looser SCF tolerance than the default, which moved a test's energy by under 0.2 meV. Where the carrier leaves its orbital on the defect, the difference of the two curves is extended as a straight line. Levels have Kumagai and Oba's correction (Phys. Rev. B 89, 195205), and count from that method's own band edges. The ions beyond the cell are added, as a second vibration that a point charge displaces, to the relaxation energies, Huang–Rhys factors, light, barriers and cross-sections. Cross-sections follow Alkauskas, Yan and Van de Walle (Phys. Rev. B 90, 075202), on each method's anharmonic curves. All take HSE06's electron–phonon coupling with the bands within 26 meV of the edge, uncorrected for the cell's charge, and a point charge's Sommerfeld factor at HSE06's harmonic mean mass. That analysis is by our own code. There is no spin–orbit coupling, dispersion term, vibrational entropy or narrowing of the gap by vibrations.", "lab_check": {"result": "This kind missed most of the marks that were set before it was compared with measurements. Only its levels passed. The figures are HSE06's, mostly for Si, Ge and GaN, and no gate oxide or silicon nitride was checked.", "levels": "Passed in HSE06 and DD-r²SCAN, and missed in the other two. 55 of 57 were found, and missed by 0.13 eV on average (10% of the gap), and by up to 0.67. DD-r²SCAN's missed by 0.13, HISS's by 0.18 and r²SCAN's by 0.28. Differences within a host missed by 0.14 eV, which is 90% of their mean size, though those over 0.2 eV had the right sign in 93% of pairs. The only three in oxides (Ga₂O₃ and ZnO) were all about 0.4 eV too shallow (34 to 71% of their depth). HSE06's gaps of GaN and AlN are 8% too narrow, and the other hybrids' 5 to 16% too wide. Oxides' gaps may be further off.", "relaxation_energies": "Missed. 20 were too large by 0.17 eV on average (53% of the measured mean), as an offset and not a factor, and the other hybrids' were larger still. In GaN about 0.07 eV of that comes from how the measured ones are defined. Changes within a host were good to 28%, and those over 0.1 eV had the right sign in 96% of pairs. Ten phonon energies were 37% too low, largely as they leave out the ions beyond the cell.", "light": "Missed. All 16 energies were too low, by 0.45 eV on average (17%; DD-r²SCAN's missed by 12% and HISS's by 11%) and by up to 1.3 in ZnO, though changes over 0.2 eV within a host all had the right sign. Ten widths in GaN were within 11% on average, but their order was unreliable.", "cross_sections": "Missed badly. 30 of 44 got a value. The 16 that release under three times their relaxation energy were off by a median factor of 10, and by up to 10⁵. The other 14 were off by a median factor of about 6,000, and by up to 10¹⁰ or more, nearly all too low, as were all 7 at attractive centres.", "barriers": "Missed. The cross-sections' own had a value for only 11, which missed by 0.02 eV on average, or as much as their size. Of the 16 classical barriers on the curves, 8 were under 0.1 eV, and the rest were 0.12 to 2.3 eV. So a high barrier or a small cross-section here doesn't show that the real capture is slow."}, "known_error": "A random sample, of 69 levels of 25 defects, was repeated in HSE06 in a cell about twice as large, at one k-point. In gaps over 2 eV the levels moved by 0.3% of the gap on average, the relaxation energies by 1.5% of their mean and the barriers by 5% of theirs. In narrower gaps those were 1.3%, 7% and 27%, the last mostly in a few cases. Cross-sections typically moved under twofold, but at worst by over 10⁵ (in Ge). By the later, fuller set of those repeats, about one in nine distances between the minima, and one in seven Huang–Rhys factors, moved by 10% or more. Searching 26 crossings in all coordinates changed their barriers by about 20% of their mean, and lowered 5 by over 0.1 eV. In a small cell, VASP's HSE06 repeated 172 sums of the two relaxation energies to 0.3% of their mean in the wider gaps, and to 0.5% in the narrower. In one more it ended in another electronic state, and was 55% higher. A barrier that rests on an extended curve is rough. Searching 61 defects again, with three times the random moves, found a lower state at 7 of their 183 stable charges (4%).", "definitions": "Q is the mass-weighted distance along the straight line from the higher charge's minimum (x = 0) to the lower's (x = 1). A charge's relaxation energy is its energy at the other's structure above its own minimum. Its phonon energy is from the cell's curvature along Q about that minimum, and its Huang–Rhys factor counts the phonons in its relaxation. A barrier on the curves is the least classical energy at which the two states meet, with the carrier at its band's edge. Tunnelling or a crossing off the line can make a real activation energy far lower, and a repulsive centre's field adds to it. Marcus's is (released − λ)²/4λ, for the mean relaxation energy λ, where the two are within twofold. A capture is inverted if it releases more than the final charge's relaxation energy. Light's energies are vertical ones, between the level and that band's edge. They're given where they lie in the gap and both charges keep the carrier on the defect, and don't show that it glows. A width is at half height, for a Gaussian. It takes one vibration along the line for all those in the cell, and so is narrower than they would give wherever soft and stiff ones both take part. A cross-section is for direct capture by many phonons alone, into one final structure, and is the coefficient over √(3kT/m), with the density-of-states mass. It leaves out capture through excited or hydrogen-like states, other vibrations, Auger capture and light, so a real one can be far larger. The carrier is taken to be in its band, though many oxides trap holes by themselves. A host's atom between the sites, with an empty site beside it, has sometimes just swung aside by about 1 Å, with its bonds whole. A small v is a vacancy.", "notes_with_values_in_HSE06_unless_they_name_another_method": ["In this host HSE06 traps a hole with no defect, about 0.24 eV from its band's edge. So a defect binds one only by as much as its level is deeper than that.", "Some of these results are doubtful; see the notes after them."], "band_gap_eV": {"HSE06": 4.21, "DD-r²SCAN": 5.54, "HISS": 5.39, "r²SCAN": 3.02}, "level_above_valence_band_eV": {"HSE06": 1.78, "DD-r²SCAN": 2.62, "HISS": 2.45, "r²SCAN": 1.02}, "distance_between_the_minima_u½Å": {"HSE06": 2.41, "DD-r²SCAN": 2.49, "HISS": 2.57, "r²SCAN": 1.3}, "longest_move_of_an_atom_Å": {"HSE06": 0.21, "DD-r²SCAN": 0.22, "HISS": 0.22, "r²SCAN": 0.09}, "part_of_each_relaxation_energy_from_ions_beyond_the_cell_eV": 0.3, "states": [{"charge": -1, "net_spin_μB": 1, "structure_in_HSE06": "One Al lies on a 6-fold site of Ga, with 6 O at 1.79 to 2.05 Å. One Li lies on a 4-fold site of Ga, with 4 O at 1.83 to 2.05 Å. Those two atoms are 3.20 Å apart.", "relaxation_energy_eV": {"HSE06": 1.02, "DD-r²SCAN": 1.37, "HISS": 1.48, "r²SCAN": 0.56}, "phonon_energy_meV": {"HSE06": 37, "DD-r²SCAN": 38, "HISS": 38, "r²SCAN": 37}, "Huang_Rhys_factor": {"HSE06": 23.0, "DD-r²SCAN": 32.0, "HISS": 35.0, "r²SCAN": 11.0}}, {"charge": -2, "net_spin_μB": 0, "structure_in_HSE06": "One Al lies on a 6-fold site of Ga, with 6 O at 1.78 to 2.06 Å. One Li lies on a 4-fold site of Ga, with 4 O at 1.87 to 1.99 Å. Those two atoms are 3.25 Å apart.", "relaxation_energy_eV": {"HSE06": 1.38, "DD-r²SCAN": 1.48, "HISS": 1.54, "r²SCAN": 0.66}, "phonon_energy_meV": {"HSE06": 42, "DD-r²SCAN": 42, "HISS": 42, "r²SCAN": 42}, "Huang_Rhys_factor": {"HSE06": 30.0, "DD-r²SCAN": 32.0, "HISS": 33.0, "r²SCAN": 12.0}}], "electron_capture": {"reaction": "Al_Ga–Li_Ga(-1) + e⁻ → Al_Ga–Li_Ga(-2)", "centre": "repulsive", "energy_released_eV": {"HSE06": 2.43, "DD-r²SCAN": 2.92, "HISS": 2.94, "r²SCAN": 2.0}, "Marcus's_barrier_eV": {"HSE06": 0.31, "DD-r²SCAN": 0.39, "HISS": 0.34, "r²SCAN": 0.8}, "emitted_light_eV": {"HSE06": 1.04, "DD-r²SCAN": 1.45, "HISS": 1.4, "r²SCAN": 1.35}, "its_width_at_0_K_eV": {"HSE06": 0.6, "DD-r²SCAN": 0.62, "HISS": 0.62, "r²SCAN": 0.47}, "absorbed_light_that_frees_the_carrier_eV": {"HSE06": 3.45, "DD-r²SCAN": 4.3, "HISS": 4.41, "r²SCAN": 2.57}, "direct_multiphonon_cross_section_at_300_K_cm²": {"HSE06": 3.2e-21, "DD-r²SCAN": 6.3e-23, "HISS": 1.4e-22, "r²SCAN": 1.7e-24}, "its_range_among_the_hybrids_in_decades": 1.7, "in_HSE06": {"coupling_eV_per_u½Å": 0.0015, "coupling_taken_at": "Al_Ga–Li_Ga(-2)", "Sommerfeld_factor_at_300_K": 0.029, "coefficient_at_300_K_cm³_per_s": 7.2e-14, "cross_section_cm²": {"150 K": 3.6e-22, "450 K": 1.4e-20}, "its_activation_energy_near_300_K_eV": 0.09}}, "hole_capture": {"reaction": "Al_Ga–Li_Ga(-2) + h⁺ → Al_Ga–Li_Ga(-1)", "centre": "attractive", "energy_released_eV": {"HSE06": 1.78, "DD-r²SCAN": 2.62, "HISS": 2.45, "r²SCAN": 1.02}, "barrier_rests_on_an_extended_curve_in": "DD-r²SCAN, HISS and r²SCAN", "barrier_on_the_curves_eV": {"HSE06": "not found, as the level stops moving"}, "Marcus's_barrier_eV": {"HSE06": 0.07, "DD-r²SCAN": 0.25, "HISS": 0.15, "r²SCAN": 0.07}, "emitted_light_eV": {"HSE06": 0.76, "DD-r²SCAN": 1.25, "HISS": 0.98, "r²SCAN": 0.46}, "its_width_at_0_K_eV": {"HSE06": 0.41, "HISS": 0.6}, "absorbed_light_that_frees_the_carrier_eV": {"HSE06": 3.16, "DD-r²SCAN": 4.1, "HISS": 3.99, "r²SCAN": 1.67}, "doubts_on_the_cross_section": "An attractive centre often captures much faster through its hydrogen-like states.", "direct_multiphonon_cross_section_at_300_K_cm²": {"DD-r²SCAN": 9e-17, "HISS": 9.7e-16, "r²SCAN": 4.2e-15}, "its_range_among_the_hybrids_in_decades": 1.0, "in_HSE06": {"coupling_eV_per_u½Å": 0.0079, "coupling_taken_at": "Al_Ga–Li_Ga(-1)", "Sommerfeld_factor_at_300_K": 56.0}}, "agreement_between_methods": {"the_level_lies": {"in the gap's lower half": "HSE06, DD-r²SCAN, HISS and r²SCAN"}, "the_lower_barrier_on_the_curves_is": {"the hole's": "DD-r²SCAN, HISS and r²SCAN"}, "the_electron's_capture_is": {"inverted": "HSE06, DD-r²SCAN, HISS and r²SCAN"}, "the_hole's_capture_is": {"inverted": "HSE06, DD-r²SCAN, HISS and r²SCAN"}, "range_of_λ_among_the_hybrids_as_percent_of_its_mean": 22}, "atoms_in_HSE06": {"orbital_that_takes_the_carrier": "By Löwdin's projections at x = 0.5 and one k-point, which can make like atoms differ, it has 77% on O8 (mostly p), and 2% on the half of the atoms that is furthest from the defect.", "bonds_and_near_distances_that_change_most_Å_from_-1_to_-2": ["Ga2–O8 2.010 → 1.843", "Ga1–O8 2.009 → 1.843", "Ga2–O11 2.022 → 2.178", "Ga1–O10 2.018 → 2.171", "O8–Li1 2.048 → 1.912", "O3–Li1 1.888 → 1.994"], "columns": "atom | place at x = 0, in Å from the defect's middle | move to x = 1, in Å | moments at x = 0 and 1, in μB | Bader charges likewise", "nearest_atoms": ["Al1 | -1.40 -0.75 -0.20 | 0.00 0.00 0.00 | 0.00 0.00 | 2.59 2.59", "Li1 | 1.40 0.75 0.20 | 0.01 0.01 0.21 | 0.01 0.00 | 0.89 0.89", "O1 | 0.35 -0.77 0.11 | -0.01 -0.01 -0.01 | 0.01 0.00 | -1.50 -1.50", "O2 | 0.42 2.29 0.13 | -0.01 0.01 -0.03 | 0.02 0.00 | -1.36 -1.36", "O3 | 2.88 0.77 -0.98 | -0.01 0.00 0.02 | 0.00 0.00 | -1.37 -1.36", "O4 | -1.84 0.71 0.94 | 0.01 0.00 0.00 | 0.00 0.00 | -1.44 -1.44", "O5 | -1.81 -2.23 0.95 | -0.01 0.00 0.00 | 0.00 0.00 | -1.44 -1.44", "O6 | -3.27 -0.76 -0.86 | 0.00 0.00 0.00 | 0.00 0.00 | -1.43 -1.43", "O7 | -1.28 0.72 -1.59 | 0.00 0.00 -0.01 | 0.00 0.00 | -1.42 -1.42", "O8 | 1.85 0.77 2.19 | 0.11 0.00 0.05 | 0.86 0.00 | -0.77 -1.37", "O9 | -1.28 -2.25 -1.59 | -0.01 -0.01 0.00 | 0.00 0.00 | -1.41 -1.42", "Ga1 | 1.56 -0.81 3.41 | 0.04 0.10 -0.12 | 0.01 0.00 | 2.04 2.02", "Ga2 | 1.56 2.34 3.41 | 0.04 -0.10 -0.12 | 0.01 0.00 | 2.04 2.02", "O10 | 1.43 -2.27 4.79 | 0.00 -0.01 -0.02 | 0.00 0.00 | -1.35 -1.35", "O11 | 1.42 3.81 4.79 | 0.01 0.01 -0.02 | 0.00 0.00 | -1.35 -1.35"]}, "curves_in_HSE06": {"columns": "x | Q in u½Å | the cell's energy in eV above its own minimum, of Al_Ga–Li_Ga(-1) | of Al_Ga–Li_Ga(-2). Brackets mark a point that the curve leaves out, as one charge's electrons are changing their state there or before it, and a dash one that wasn't obtained.", "points": ["-1.65 | -3.99 | 2.611 | 6.585", "-1.22 | -2.94 | 1.403 | 4.781", "-0.80 | -1.92 | 0.600 | 3.256", "-0.39 | -0.94 | 0.142 | 2.014", "0.00 | 0.00 | 0.000 | 1.086", "0.25 | 0.60 | 0.059 | 0.626", "0.50 | 1.21 | 0.231 | 0.286", "0.75 | 1.81 | 0.483 | 0.073", "1.00 | 2.41 | 0.722 | 0.000", "1.35 | 3.25 | 1.040 | 0.152", "1.68 | 4.07 | (1.581) | 0.615", "2.02 | 4.87 | (2.440) | 1.417", "2.36 | 5.69 | – | 2.619"]}, "host_crystal": {"primitive_cell_Å": ["0.0000 3.0398 0.0000", "-1.3888 0.0000 5.6410", "6.1283 -1.5199 0.0022"], "supercell_matrix": [[-2, -2, -1], [-4, 1, 0], [1, -1, -2]], "nearest_image_Å": 12.6, "means_over_directions_in_r²SCAN": {"optical_permittivity": 3.78, "static_permittivity": 11.0, "mean_longitudinal_optical_phonon_meV": 80}, "masses_of_one_band_and_valley_in_HSE06": {"electron": {"density_of_states": 0.27, "harmonic_mean": 0.27}, "hole": {"density_of_states": 3.7, "harmonic_mean": 3.6}}}, "notes_on_the_results": {"notes_with_values_in_HSE06_unless_they_name_another_method": ["This Al_Ga–Li_Ga(-2) lies 0.21 eV above the lowest that was found at that charge, which lies on site 2 of Ga's 2 kinds (6 O at a mean 2.00 Å in the crystal) and site 2 of Ga's 2 kinds (6 O at a mean 2.00 Å in the crystal). The level between the two charges' lowest states, which needs a change of site, is at 1.57 eV from the valence band's edge.", "In HSE06 the level stops moving along the line before it reaches the valence band. An excited state, which an extended curve may follow, or other motions could still take it there, so this doesn't show that holes are captured slowly.", "In HSE06 the carrier moves to other atoms on the way to the valence band, and the curves follow it. Its first orbital might still reach the band.", "In DD-r²SCAN the carrier changes its orbital on the defect between the minima. The curves keep to one orbital, so barriers beyond that change are less sure."]}, "run_times": ["HSE06 relaxation and search for lower electronic states in our DFT code, 4 runs (170 atoms): 21 to 44 s each on one H100.", "HSE06 in our DFT code: both charges' relaxations, the points of both curves, and the searches for lower electronic states (170 atoms): 226 s on one H100.", "HSE06 relaxation of the perfect supercell, and band edges in the primitive cell, in our DFT code (170 atoms): 19 s on one H200.", "HSE06 electron–phonon couplings with the band edges in our DFT code (170 atoms): 182 s on one H100.", "DD-r²SCAN in our DFT code: both charges' relaxations, the points of both curves, and the searches for lower electronic states (170 atoms): 310 s on one H100.", "DD-r²SCAN relaxation of the perfect supercell, and band edges in the primitive cell, in our DFT code (170 atoms): 17 s on one H200.", "HISS in our DFT code: both charges' relaxations, the points of both curves, and the searches for lower electronic states (170 atoms): 343 s on one H100.", "HISS relaxation of the perfect supercell, and band edges in the primitive cell, in our DFT code (170 atoms): 51 s on one H200.", "r²SCAN in our DFT code: both charges' relaxations, the points of both curves, and the searches for lower electronic states (170 atoms): 933 s on 32 vCPUs (Intel Xeon 6975P-C).", "r²SCAN relaxation of the perfect supercell, and band edges in the primitive cell, in our DFT code (170 atoms): 20 s on 32 vCPUs (AMD EPYC)."]}